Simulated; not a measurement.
{"formula": "MgVRhIr", "space_group": "P4mm", "property": "magnetocrystalline anisotropy and orbital moments", "method": {"name": "r²SCAN with spin–orbit coupling, in the projected form, by second variation, summed by tetrahedra", "program": "dft", "known_error": "On 20 ferromagnetic metals in our tests, given their measured structures and orders, it had the measured easy direction for 16 and the anisotropy constant within a factor of two for 10, but another order can reverse its sign. r²SCAN has no unique form for spins that can tilt. On 60 random magnets with small cells, in the DFT code but with smearing, older PAW data and coarser k-meshes, the spin–orbit part in its multicollinear form, which we trust less, differed from the projected form's by a median of 21%, and had the other sign for 6. In the projected form, second variation came within 10% of self-consistent runs for 56 of the 58 of those that had both."}, "notes": ["With so heavy an element, second variation can be a third off a self-consistent result.", "The anisotropy is for 0 K, and includes the dipolar energy. We haven't tested the orbital moments against measurements.", "The remaining notes are on the crystal's structure and ground state.", "r²SCAN can give a metal moments that are too large, or that the real one lacks, and can choose the wrong order."], "caution": "The crystal's structure or ground state is in some doubt; see the notes after the results.", "structure": {"cell": {"a": 2.915, "c": 6.735}, "sites": [["Mg", "1a", 0, 0, 0], ["V", "1a", 0, 0, 0.4986], ["Rh", "1b", 0.5, 0.5, 0.2663], ["Ir", "1b", 0.5, 0.5, 0.7283]], "relaxed_in": "r²SCAN", "starting_structure": "a calculated one from the Alexandria database"}, "values": {"anisotropy_constant_MJ_per_m3": 0.96, "anisotropy_energy_meV_per_magnetic_atom": 0.34, "easy_axis": "c", "direction_is_clear_of_the_k_point_error": true, "spin_magnetisation_T": 0.2, "orbital_moments_μB": {"spins along c": {"V": 0.043, "Rh": -0.005}, "spins along a": {"V": 0.014, "Rh": -0.001}}}, "ground_state": {"method": "r²SCAN", "program": "dft", "energy_above_hull_meV_per_atom": 35, "magnetic_order": "ferromagnetic", "kind_of_order_is_decided_in_this_method": false}, "notes_on_the_results": {"notes": ["Spin–orbit coupling is added to the collinear state by second variation. In r²SCAN the spin moments within atomic spheres are V 0.83 μB.", "The easy axis is c. Spins at right angles to it, along a, cost 0.344 meV per magnetic atom more, so K = 0.96 MJ/m³, to within about 0.18 from the k-points and how they are summed.", "In meV per magnetic atom, the energy along a less that along c is made of +0.395 from spin–orbit coupling in second variation with smearing, −0.043 from removing the smearing and −0.008 from the dipolar fields between the atoms (without a sample's shape). Half the change in each element's spin–orbit energy is Mg +0.000, V −0.024, Rh +0.063, Ir +0.437. That splits what two elements cause together equally between them, and would add up to the first part if second order were exact.", "Orbital moments are means over a site's atoms, projected on orthogonalised (Löwdin) atomic orbitals, in second variation, and positive where parallel to the atom's spin.", "The anisotropy field 2|K|/M would be 12.4 T and the hardness 5.63, but no field, magnetic hardness or energy product is given as a value where μ₀M is under 0.2 T.", "The dipolar part is summed over the spin density of the run without spin–orbit coupling. It leaves out each atom's field on itself, taking an atom to be all the points that lie nearest to it.", "In its projected form, r²SCAN sees the spin density only along the direction that is being tested, so a tilt of the spins away from that direction has no exchange field.", "The finest k-mesh has 27,378 points. The directions' energies are summed on it by tetrahedra, which have no smearing but converge more slowly with the k-mesh. The density, the spin and orbital moments and the elements' shares have a Gaussian smearing of 0.1 eV. The PAW data and the cutoff, of 627 eV, are the defaults of the DFT code.", "The remaining notes are on the crystal's structure and ground state.", "The magnetic order is undecided, since the lowest states are too close to rank with confidence."]}, "run_times": {"this_property": ["r²SCAN single point (4 atoms, 1,014 k-points, spin-polarised): 40 s on 4 vCPUs (Intel Xeon).", "NumPy and SciPy, dipolar sum over the spin density: 3 s on 4 vCPUs (Intel Xeon).", "r²SCAN single point with force-theorem magnetic anisotropy, continued from the converged state, 2 runs (4 atoms, 1,014 k-points, spin-polarised): 5.6 min (8,112-point k-mesh for the non-self-consistent bands) and 16 min (27,378-point k-mesh for the non-self-consistent bands) on 4 vCPUs (Intel Xeon).", "Together these used 90 vCPU-minutes."]}}